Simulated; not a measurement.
{"formula": "InSiTe", "space_group": "R-3m", "property": "point defect", "of": {"defect": "Si vacancy"}, "method": {"name": "DD-RSH-CAM supercell at one k-point, with the atoms held where r²SCAN+rVV10 left them after a search in PBEsol, and corrected for its size", "program": "VASP 6.6.1, with our DFT code for the band gap and the permittivities, and pydefect 0.10.1 for the correction"}, "notes": ["Charges from +2 to −2 were calculated, in a supercell of 48 atoms whose images lie 10.9 Å apart. There, at one mean-value k-point, away from Γ, VASP relaxed 17 defect structures with PBEsol, and then, with r²SCAN+rVV10, the best at each charge that the defect held. A relaxation stops, often at its first step in the second functional, once it is predicted to gain under 4 meV more in the first or 8 meV in the second, and that gain is counted. One that runs out of steps may have up to 50 meV left. The size correction (after Kumagai and Oba) uses a static permittivity of 9.0 to 12.2 by axis.", "VASP then ran DD-RSH-CAM on four of the defect's structures and on the perfect cell, with the atoms held. Those are the states that were stable in r²SCAN or might become so, and the hybrid hasn't tested any other charge. The valence-band top is the perfect cell's highest level, moved by r²SCAN's step from its k-point to the true top, and the gap of 0.9 eV is DD-RSH-CAM's by our DFT code. These values leave out spin–orbit coupling, which narrows the ground state's gap by 0.11 eV. DD-RSH-CAM's share of exact exchange falls from 100% at short range to 10% at long range, which is the inverse of the crystal's electronic permittivity, and is half way between at 0.4 Å.", "The remaining notes are on the crystal's structure and ground state.", "Without spin–orbit coupling, a narrow gap in r²SCAN+rVV10 of a compound of Sb, Te, Hg or Tl can be too wide as well as too narrow.", "With spin–orbit coupling a gap in r²SCAN+rVV10 is usually too narrow, so it needn't be nearer the real one than the gap without."], "caution": "Some of these results are doubtful; see the notes after them.", "values": {"host_band_gap_eV": 0.92, "stable_charges": [0, -1, -2], "further_charges_may_be_stable": true, "transition_levels": [{"charges": "0/-1", "above_valence_band_eV": null, "below_conduction_band_eV": null}, {"charges": "-1/-2", "above_valence_band_eV": 0.42, "below_conduction_band_eV": 0.5}]}, "structure": {"cell": {"a": 4.104, "c": 36.788}, "sites": [["In", "6c", 0, 0, 0.2463], ["Si", "6c", 0, 0, 0.1761], ["Te", "6c", 0, 0, 0.3799]], "relaxed_in": "r²SCAN+rVV10", "starting_structure": "a guess, made by putting other elements into a structure that a learned potential had relaxed, and scaling its cell"}, "ground_state": {"method": "r²SCAN+rVV10", "program": "our DFT code", "energy_above_hull_meV_per_atom": 100, "magnetic_order": "none"}, "notes_on_the_results": {"notes": ["As the Fermi level rises through the gap, the defect's charge goes from 0 to −1, then −2. (0/−1) isn't settled: at a charge of 0, a further hole may well be held like the one before it, but this method can't show by how much. (−1/−2) lies 0.42 eV above the valence-band top and 0.50 eV below the conduction-band bottom. It isn't known whether the defect can turn positive.", "Counting from the valence-band top, the study from r²SCAN+rVV10's energies, in HSE06's gap of 0.9 eV, has (0/−1) not settled; (−1/−2) at 0.38 eV. That puts (−1/−2) 0.52 eV below HSE06's conduction-band bottom.", "At a charge of −1, with one unpaired electron and 50% of the atoms' spin on one Te, one In atom nearby moves 2.4 Å, into the empty site, and then has 3 Si at 2.64 to 2.70 Å and 1 Te at 3.03 Å. At a charge of −2, one In atom nearby moves 2.4 Å, into the empty site, and then has 3 Si at 2.64 to 2.71 Å and 1 Te at 3.01 Å.", "These further numbers aren't settled. By DD-RSH-CAM's own states, at 0, −1 and −2, (0/−1) lies 0.06 eV inside the valence band.", "At a charge of −1 and −2 it has in effect become In on Si's site beside a vacancy of In. No barrier to that change was calculated, so a plain vacancy may persist, with other levels. Only the nearest neighbours are listed, so longer bonds may be left out.", "The remaining notes are on the crystal's structure and ground state.", "The crystal's relaxation moved far from the starting structure."], "on_the_method": {"known_error": "This sort of defect wasn't checked systematically, but donors' levels deeper than 0.1 eV were 0.4 eV from measured ones on average, and anion vacancies' 0.2 eV."}}, "run_times": {"this_property": ["Our DFT code, r²SCAN DFPT permittivity and Born charges with their ground state (6 atoms, 256 k-points, further k-points of its own for the field's response): 61 s on 16 vCPUs (AMD EPYC).", "Our DFT code, RPA@r²SCAN dielectric matrix at one q-point with its ground state (6 atoms, 4 k-points, 746 empty bands, 150 eV screening cutoff): 8 s on 16 vCPUs (AMD EPYC).", "Our DFT code, DD-RSH-CAM single point (6 atoms, 100 k-points): 37 s on 16 vCPUs (AMD EPYC).", "Our DFT code, DD-RSH-CAM's screened stand-in single point with band energies (6 atoms, 100 k-points, bands at 1 k-point): 41 s on 16 vCPUs (AMD EPYC).", "Our DFT code, r²SCAN single point, 2 runs (6 atoms): 5 s (256 k-points) and 7 s (64 k-points) on 4 vCPUs (AMD EPYC).", "Our DFT code, r²SCAN single point with band energies, 2 runs (6 atoms, 128 k-points): 5 s (bands at 3 k-points) and 8 s (bands at 89 k-points) on 4 vCPUs (AMD EPYC).", "Our DFT code, HSE06 single point with band energies (6 atoms, 100 k-points, bands at 1 k-point): 41 s on 16 vCPUs (AMD EPYC).", "Our DFT code, r²SCAN single point with band energies (6 atoms, 98 k-points, bands at 4 k-points): 6 s on 4 vCPUs (AMD EPYC).", "Our DFT code, r²SCAN DFPT Γ-point phonons, permittivity and Born charges with their ground state (6 atoms, 256 k-points, further k-points of its own for the field's response): 70 s on 16 vCPUs (AMD EPYC).", "pydefect, finite-size charge corrections, 18 runs: 2 to 4 s each on 4 vCPUs, summing to 52 s.", "Its runs, timed or not, include those on the perfect crystal, and the semilocal search for the defect's structures."]}}